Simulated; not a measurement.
{"formula": "Cs2RbKBr4", "space_group": "P2/m", "property": "relaxed structure and formation energy", "method": {"name": "r²SCAN+rVV10", "program": "dft"}, "notes": ["A learned potential took the relaxation's first steps, and DFT finished it. No distortion of lower symmetry was looked for, except any that an order of spins or orbitals brings, so the crystal may be unstable against one.", "The hull is built from a list of measured and predicted phases of these elements, in the same method. Most of those were relaxed by a learned potential and then loosely by DFT, which in a few left the potential's cell as it was.", "A label such as Cs1 counts that element's sites, in the structure's order.", "The formation energy is relative to bcc Cs, bcc Rb, bcc K and solid Br₂.", "Our list of phases has no other structure of this formula, so none was compared.", "The gap of a halide in r²SCAN+rVV10 is typically 25 to 35% too narrow, by our tests."], "values": {"formation_energy_eV_per_atom": -1.991, "energy_above_hull_meV_per_atom": 30, "cohesive_energy_eV_per_atom": 3.15, "band_gap_eV": 4.85, "gap_is_direct": true, "least_direct_gap_eV": 4.85, "density_g_per_cm3": 3.5, "volume_Å3_per_atom": 42.08, "magnetic_order": "none", "dimensions_of_bonding": 3, "is_polar": false, "nearest_neighbours_Å": {"K–Br": 3.34, "Rb–Br": 3.41, "Cs–Br": 3.56}, "neighbours": {"Cs1": "6 Br (4 at 3.61 and 2 at 3.62 Å) [CsBr₆ octahedron, angles 85 to 95°]", "Cs2": "6 Br at 3.56 Å [CsBr₆ octahedron, angles 85 to 95°]", "Rb": "6 Br at 3.41 Å [RbBr₆ octahedron, angles 86 to 94°]", "K": "6 Br (2 at 3.34 and 4 at 3.35 Å) [KBr₆ octahedron, angles 86 to 94°]", "Br1": "1 K at 3.34 Å, 2 Rb at 3.41 Å and 3 Cs (2 at 3.56 and 1 at 3.62 Å)", "Br2": "2 K at 3.35 Å, 1 Rb at 3.41 Å and 3 Cs (1 at 3.56 and 2 at 3.61 Å)"}, "lowest_mixture_of_other_formulas": [{"formula": "CsBr", "space_group": "Pm-3m", "share_of_atoms": 0.5, "formation_energy_eV_per_atom": -2.06, "structure_is_from": "the Materials Project"}, {"formula": "KBr", "space_group": "Fm-3m", "share_of_atoms": 0.25, "formation_energy_eV_per_atom": -1.979, "structure_is_from": "the Materials Project"}, {"formula": "RbBr", "space_group": "Pm-3m", "share_of_atoms": 0.25, "formation_energy_eV_per_atom": -1.985, "structure_is_from": "the Materials Project"}], "energy_above_that_mixture_meV_per_atom": 30}, "structure": {"cell": {"a": 8.479, "b": 4.893, "c": 8.59, "beta": 109.18}, "sites": [["Cs", "1a", 0, 0, 0], ["Cs", "1e", 0.5, 0.5, 0], ["Rb", "1f", 0, 0.5, 0.5], ["K", "1g", 0.5, 0, 0.5], ["Br", "2m", 0.2492, 0, 0.7296], ["Br", "2n", 0.2635, 0.5, 0.2738]], "relaxed_in": "r²SCAN+rVV10", "before_relaxation": {"source": "a calculated one from the Alexandria database", "space_group": "P2/m", "cell": {"a": 8.713, "b": 5.03, "c": 8.721, "beta": 109.42}, "sites": [["Cs", "1a", 0, 0, 0], ["Cs", "1e", 0.5, 0.5, 0], ["Rb", "1f", 0, 0.5, 0.5], ["K", "1g", 0.5, 0, 0.5], ["Br", "2m", 0.2491, 0, 0.7318], ["Br", "2n", 0.2622, 0.5, 0.2711]]}}, "notes_on_the_results": {"notes": ["The RbBr in the mixture lies 3 meV per atom below its usual form, which is in space group Fm-3m (COD 9009737).", "No moments survive from a start with parallel spins.", "The band gap is direct, at Γ."], "on_the_method": {"known_error": "On compounds with a large volume per atom in our tests, it missed measured formation enthalpies by 0.06 eV per atom and volumes by 1.7% on average. Its competing phases and elements may have used any of our builds. Put on one zero, their energies agreed within 0.13 meV per atom in nine of ten, but about one magnetic run in fifty ended in another state."}}, "run_times": {"relaxation_and_ground_state": ["The learned potential PET-MAD, first guess at the structure, which DFT may not use (8 atoms): 10 s on 4 vCPUs (AMD EPYC).", "r²SCAN+rVV10 single point (8 atoms, 32 k-points, spin-polarised): 13 s on 4 vCPUs (Intel Xeon).", "r²SCAN+rVV10 relaxation, 2 runs (8 atoms): 9 s (32 k-points, 5 steps) and 11 s (120 k-points, 2 steps) on 16 vCPUs (Intel Xeon).", "r²SCAN+rVV10 single point with band energies (8 atoms, 32 k-points, bands at 68 k-points): 4 s on 16 vCPUs (AMD EPYC).", "r²SCAN+rVV10 single point with band energies (8 atoms, 32 k-points, bands at 5 k-points): 10 s on 4 vCPUs (Intel Xeon).", "Together these used 8.6 vCPU-minutes."]}}